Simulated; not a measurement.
{"property": "hyperfine couplings of a paramagnetic defect, as ESR and ENDOR would see them", "host": "monoclinic HfO₂", "formula": "HfO2", "defect": "N on a site of O next to Sr on a site of Hf", "symbol": "N_O–Sr_Hf", "charge": 2, "spin_S": "1/2", "lies_on": "site 2 of O's 2 kinds (3 Hf at a mean 2.08 Å in the crystal)", "method": "Every coupling is calculated by DFT, and not measured, in the plane-wave PAW program VASP 6.6.1 (a patched build), with the tensors as in Szász, Hornos, Marsman and Gali (Phys. Rev. B 88, 075202). Each is under its method's name: the screened hybrid HSE06; DD-PBE0, an unscreened hybrid with a share of 1/ε∞ = 0.22 of exact exchange (with ε∞ from r²SCAN in our DFT code); the meta-GGA r²SCAN; or the GGA PBEsol. With less exact exchange a trapped carrier tends to spread further. The cell has 144 sites, on r²SCAN's lattice from our DFT code, with the Γ point alone, a cutoff of 400 eV and the PAW files Hf_sv, N, O and Sr_sv_GW. The starting structure and the spin came from an earlier search over sites, shapes and spins, in r²SCAN and HSE06 in our DFT code. HSE06 relaxed it at that spin, aiming at forces under 0.05 eV/Å. Each method was then made self-consistent at that one structure and spin, from HSE06's orbitals. The contact term includes VASP's perturbative term for the core's polarisation at N and O, which VASP finds with a GGA's potential in every method. It leaves out the frozen core's polarisation at Hf and Sr. No quadrupole coupling is given for Hf, as the field gradient there depends too much on the PAW file or on spin–orbit coupling. The calculation is scalar-relativistic, with no spin–orbit coupling, and so has no g shift and no orbital term. It has no vibrations either. Nuclear spins, moments and abundances are from EasySpin's table, after Stone (IAEA INDC(NDS)-0658 and 0650).", "lab_check": "For nuclei other than transition-metal guests' own, the method passed its check against 73 measured couplings of 45 centres: HSE06's median error in a coupling's size was 7%, with 65 within 30%. DD-PBE0's was 7%, r²SCAN's 10% and PBEsol's 19%. HSE06's median error in 16 measured quadrupole couplings' sizes was 8%, and 58 of 71 centres had the point group of their source's model. Signs weren't checked, and many of the measured values were read from abstracts or from others' tables. Another 8 measured centres have no finished calculation.", "known_error": "In tests in HSE06 on a few centres, the largest coupling of the atom with the most spin changed by up to 7% in a cell twice as large (5 centres, in SiC, AlN, Si₃N₄ and HfO₂), by up to 3% with a higher cutoff and finer grids (9 centres), and by under 1% when relaxed further (10). In the first two of those tests, weaker couplings changed by up to 11% and 6%. All of those were at the Γ point. For five more centres in smaller cells of InGaZnO₄, In₂O₃ and ZnO, three of them at a mean-value point, the higher cutoff and finer grids changed none by over 4%. In narrower gaps the spin reaches further, and the errors are larger: for Se⁺ in Si, in PBEsol, 512 sites on a mesh changed the nearest Si's coupling by about 20%, and a weaker one by over a factor of two. Each PAW file was tested on a few small radicals or free ions, against all-electron X2C in PySCF in the same functional, with the coupling's operator by our own code. Each isotope below has VASP's error in a for the worst test with s-like spin, and for the worst with pure p or d spin, whose a comes from polarisation alone, where there was such a test. Those errors are percentages of the all-electron HSE06 value, and a positive one lies on the side away from zero. With p or d spin, much of r²SCAN's and PBEsol's difference from HSE06 in a is this error in the core's treatment, so b and the atoms' spins compare the functionals more fairly. The field gradients weren't tested in that way. Quadrupole couplings of B, Zn, Ga, Ge and In may be somewhat off. Searching 61 defects again, with three times the random moves, found a lower state at 7 of their 183 stable charges (4%).", "definitions": "Couplings are for H = S·A·I, with the state's whole spin S, and include the sign of the isotope's magnetic moment. The isotropic part a is the contact term. The axial part b is half of the dipolar principal value of largest size, so an axial tensor has a + 2b along its axis and a − b across it. At g = 2, 28.0 MHz splits a line by 1 mT. Vzz is the electric field gradient's principal value of largest size, and η is |Vxx − Vyy|/|Vzz|. In the methods other than HSE06, b and Vzz are from the principal values whose axes lie nearest to HSE06's. An atom's spin is the net spin, in electrons, of all the space that is nearer to it than to any other atom, so a vacancy's is shared among its neighbours. The parts by angular momentum are those within its PAW sphere, which misses much of a diffuse orbital and can take in some of a neighbour's. Places are in Å from the defect's middle. They and the axes are in the Cartesian frame of the primitive cell below. A small v is a vacancy.", "structure_in_HSE06": {"in_words": "One N lies between the sites, with 2 O at 1.34 to 1.38 Å, 3 Hf at 2.44 to 2.91 Å and 1 Sr at 2.99 Å. One Sr lies 0.34 Å from a 7-fold site of Hf, with 7 O at 2.27 to 3.03 Å and 1 N at 2.99 Å. A 3-fold site of O is empty, 3.76 Å from the N and 1.77 Å from the Sr. Those two atoms are 2.99 Å apart.", "atoms_as_element_x_y_z_spin": ["N -0.05 -2.17 0.27 0.68", "Sr -0.74 0.68 -0.30 0.00", "O 0.31 -1.39 -0.75 0.14", "O 0.59 -3.38 0.09 0.10", "O 2.74 1.91 0.80 0.00", "O -1.76 2.05 -1.80 0.00", "Hf 2.09 3.18 -0.77 0.00", "O -2.14 2.09 1.00 0.00", "Hf 1.60 0.76 2.14 0.00", "O 1.08 2.10 -2.26 0.00", "O -0.10 -0.15 1.86 0.01", "O -2.07 -3.32 0.98 0.02", "Hf -1.31 -1.73 2.31 -0.01", "O -2.00 -0.71 -1.97 0.00", "O -2.54 -0.76 0.80 0.00", "Hf 2.29 -2.20 -0.76 0.00", "O 0.37 -2.91 2.71 0.01", "O 0.22 3.94 -0.84 0.00", "O -1.57 -3.33 -1.65 0.00", "O 0.40 2.38 2.56 0.00", "Hf -1.09 -4.84 -0.24 0.01", "O 2.60 -0.73 0.75 0.00"]}, "spin_on_all_atoms_by_element": {"HSE06": {"Hf": 0.02, "N": 0.68, "O": 0.3, "Sr": 0.0}, "DD-PBE0": {"Hf": 0.02, "N": 0.68, "O": 0.3, "Sr": 0.0}, "r²SCAN": {"Hf": 0.02, "N": 0.67, "O": 0.31, "Sr": 0.0}, "PBEsol": {"Hf": 0.03, "N": 0.61, "O": 0.35, "Sr": 0.0}}, "isotopes": {"¹⁴N": {"I": "1", "γ/2π_MHz/T": 3.078, "Q_barn": 0.02044, "natural_abundance_percent": 99.632, "tests_on_radicals": {"with s-like spin": {"all_electron_a_in_HSE06_MHz": 127, "VASP's_error_percent": {"HSE06": 2, "r²SCAN": 13, "PBEsol": 5}}, "with pure p spin": {"all_electron_a_in_HSE06_MHz": 26.2, "VASP's_error_percent": {"HSE06": 6, "r²SCAN": 67, "PBEsol": 22}}, "VASP's_error_in_b_in_HSE06_percent": 3}}, "⁸⁷Sr": {"I": "9/2", "γ/2π_MHz/T": -1.851, "Q_barn": 0.305, "natural_abundance_percent": 7.0, "tests_on_radicals": {"with s-like spin": {"all_electron_a_in_HSE06_MHz": -405, "VASP's_error_percent": {"HSE06": -2, "r²SCAN": 24, "PBEsol": -1}}, "VASP's_error_in_b_in_HSE06_percent": 8}}, "¹⁷O": {"I": "5/2", "γ/2π_MHz/T": -5.774, "Q_barn": -0.0256, "natural_abundance_percent": 0.038, "tests_on_radicals": {"with s-like spin": {"all_electron_a_in_HSE06_MHz": -275, "VASP's_error_percent": {"HSE06": 3, "r²SCAN": 15, "PBEsol": 6}}, "with pure p spin": {"all_electron_a_in_HSE06_MHz": -58.8, "VASP's_error_percent": {"HSE06": 5, "r²SCAN": 69, "PBEsol": 19}}, "VASP's_error_in_b_in_HSE06_percent": 2}}, "¹⁷⁷Hf": {"I": "7/2", "γ/2π_MHz/T": 1.728, "Q_barn": 3.37, "natural_abundance_percent": 18.6, "tests_on_radicals": {"with pure d spin": "none", "with s-like spin": {"all_electron_a_in_HSE06_MHz": 511, "VASP's_error_percent": {"HSE06": 10, "r²SCAN": 10, "PBEsol": 12}}, "VASP's_error_in_b_in_HSE06_percent": -7}}}, "about_the_shells": "No symmetry was imposed on the runs. The approximate point group has those of the crystal's operations that keep the nearby atoms within 0.07 Å (0.2 Å in a flexible network, if its bonds match), and the main spins and their couplings within 15%, in HSE06 or on a mesh if one was run. Spins and tensors are averaged over it, since the supercell and its k-point often have less symmetry than the defect. Where they split like nuclei by more than that, the group found is too low. A shell is the nuclei of one element that lie about as far from the defect's middle and whose principal values match within about 5% of the largest, by symmetry or by chance. Its values are their mean, and its place, neighbours and axis are those of one of them. Only the defect's own atoms, those with the most spin and the most strongly coupled are given, and none that lies nearly as close to the defect's image in the next cell. The values are for one frozen structure, whose spin can be gathered on fewer atoms than ESR finds. A real centre that hops or tunnels between like distortions shows their average, and one on another of the host's sites may differ.", "approximate_point_group": "C1", "shells": [{"nucleus": "¹⁴N", "count": 1, "role": "the defect's own and the one with the most spin in HSE06", "place_Å": "-0.05 -2.17 0.27", "neighbours": "2 O at 1.34 to 1.38 Å, 3 Hf at 2.44 to 2.91 Å and 1 Sr at 2.99 Å", "spin_on_each_atom": {"HSE06": 0.682, "DD-PBE0": 0.676, "r²SCAN": 0.666, "PBEsol": 0.613}, "spin_in_its_sphere_in_HSE06": {"s": 0.024, "p": 0.507}, "isotropic_a_MHz": {"HSE06": 44.7, "DD-PBE0": 42.3, "r²SCAN": 62.6, "PBEsol": 26.4}, "core's_part_of_a_in_HSE06_MHz": -42.5, "axial_b_MHz": {"HSE06": 43.0, "DD-PBE0": 42.6, "r²SCAN": 43.2, "PBEsol": 37.9}, "principal_values_in_HSE06_MHz": [131, 2.68, 0.75], "axis_of_b_in_HSE06": "0.78 0.33 0.52", "quadrupole_coupling_eQVzz/h_MHz": {"HSE06": 5.09, "DD-PBE0": 5.09, "r²SCAN": 5.09, "PBEsol": 4.96}, "η_in_HSE06": 0.39}, {"nucleus": "⁸⁷Sr", "count": 1, "role": "the defect's own", "place_Å": "-0.74 0.68 -0.30", "from_the_nearest_atom_with_the_most_spin_Å": 2.99, "neighbours": "7 O at 2.27 to 3.03 Å and 1 N at 2.99 Å", "spin_on_each_atom": {"HSE06": 0.001, "DD-PBE0": 0.001, "r²SCAN": 0.001, "PBEsol": 0.001}, "isotropic_a_MHz": {"HSE06": 0.47, "DD-PBE0": 0.45, "r²SCAN": 0.49, "PBEsol": 0.34}, "axial_b_MHz": {"HSE06": -0.11, "DD-PBE0": -0.11, "r²SCAN": -0.11, "PBEsol": -0.13}, "principal_values_in_HSE06_MHz": [0.64, 0.52, 0.25], "axis_of_b_in_HSE06": "-0.51 0.79 -0.34", "quadrupole_coupling_eQVzz/h_MHz": {"HSE06": 135, "DD-PBE0": 135, "r²SCAN": 137, "PBEsol": 130}, "η_in_HSE06": 0.74}, {"nucleus": "¹⁷O", "count": 1, "place_Å": "0.31 -1.39 -0.75", "from_the_nearest_atom_with_the_most_spin_Å": 1.34, "neighbours": "1 N at 1.34 Å, 2 Hf at 2.14 to 2.36 Å and 1 Sr at 2.37 Å", "spin_on_each_atom": {"HSE06": 0.138, "DD-PBE0": 0.139, "r²SCAN": 0.138, "PBEsol": 0.148}, "spin_in_its_sphere_in_HSE06": {"s": 0.002, "p": 0.099}, "isotropic_a_MHz": {"HSE06": -14.6, "DD-PBE0": -13.5, "r²SCAN": -23.5, "PBEsol": -5.37}, "core's_part_of_a_in_HSE06_MHz": 18.7, "axial_b_MHz": {"HSE06": -25.6, "DD-PBE0": -25.6, "r²SCAN": -25.0, "PBEsol": -25.3}, "principal_values_in_HSE06_MHz": [-65.8, 12.2, 9.8], "axis_of_b_in_HSE06": "0.78 0.33 0.53", "quadrupole_coupling_eQVzz/h_MHz": {"HSE06": -11.9, "DD-PBE0": -11.8, "r²SCAN": -11.8, "PBEsol": -11.0}, "η_in_HSE06": 0.43}, {"nucleus": "¹⁷O", "count": 1, "place_Å": "0.59 -3.38 0.09", "from_the_nearest_atom_with_the_most_spin_Å": 1.38, "neighbours": "1 N at 1.38 Å and 3 Hf at 2.24 to 2.37 Å", "spin_on_each_atom": {"HSE06": 0.104, "DD-PBE0": 0.105, "r²SCAN": 0.108, "PBEsol": 0.117}, "spin_in_its_sphere_in_HSE06": {"s": 0.002, "p": 0.076}, "isotropic_a_MHz": {"HSE06": -13.8, "DD-PBE0": -12.9, "r²SCAN": -21.7, "PBEsol": -6.57}, "core's_part_of_a_in_HSE06_MHz": 14.5, "axial_b_MHz": {"HSE06": -20.6, "DD-PBE0": -20.7, "r²SCAN": -20.5, "PBEsol": -20.9}, "principal_values_in_HSE06_MHz": [-55.0, 8.1, 5.58], "axis_of_b_in_HSE06": "0.74 0.38 0.55", "quadrupole_coupling_eQVzz/h_MHz": {"HSE06": -11.8, "DD-PBE0": -11.7, "r²SCAN": -11.7, "PBEsol": -10.9}, "η_in_HSE06": 0.41}, {"nucleus": "¹⁷⁷Hf", "count": 1, "place_Å": "-1.09 -4.84 -0.24", "from_the_nearest_atom_with_the_most_spin_Å": 2.91, "neighbours": "7 O at 2.05 to 2.25 Å and 1 N at 2.91 Å", "spin_on_each_atom": {"HSE06": 0.006, "DD-PBE0": 0.006, "r²SCAN": 0.007, "PBEsol": 0.009}, "spin_in_its_sphere_in_HSE06": {"s": 0.001, "p": 0.001, "d": 0.004}, "isotropic_a_MHz": {"HSE06": 20.4, "DD-PBE0": 20.9, "r²SCAN": 22.1, "PBEsol": 25.9}, "axial_b_MHz": {"HSE06": 1.53, "DD-PBE0": 1.58, "r²SCAN": 1.54, "PBEsol": 1.93}, "principal_values_in_HSE06_MHz": [23.4, 18.9, 18.7], "axis_of_b_in_HSE06": "0.78 0.62 0.00"}, {"nucleus": "¹⁷⁷Hf", "count": 1, "place_Å": "-0.52 -1.82 -2.92", "from_the_nearest_atom_with_the_most_spin_Å": 3.24, "neighbours": "7 O at 2.03 to 2.36 Å", "spin_on_each_atom": {"HSE06": 0.01, "DD-PBE0": 0.01, "r²SCAN": 0.011, "PBEsol": 0.013}, "spin_in_its_sphere_in_HSE06": {"p": 0.001, "d": 0.007}, "isotropic_a_MHz": {"HSE06": 17.1, "DD-PBE0": 17.4, "r²SCAN": 18.4, "PBEsol": 21.1}, "axial_b_MHz": {"HSE06": 1.83, "DD-PBE0": 1.88, "r²SCAN": 1.84, "PBEsol": 2.19}, "principal_values_in_HSE06_MHz": [20.7, 15.3, 15.2], "axis_of_b_in_HSE06": "0.38 0.23 0.90"}, {"nucleus": "¹⁷O", "count": 1, "place_Å": "-2.07 -3.32 0.98", "from_the_nearest_atom_with_the_most_spin_Å": 2.43, "neighbours": "4 Hf at 2.09 to 2.28 Å", "spin_on_each_atom": {"HSE06": 0.018, "DD-PBE0": 0.018, "r²SCAN": 0.019, "PBEsol": 0.022}, "spin_in_its_sphere_in_HSE06": {"s": 0.001, "p": 0.015}, "isotropic_a_MHz": {"HSE06": -11.6, "DD-PBE0": -11.5, "r²SCAN": -12.2, "PBEsol": -11.4}, "core's_part_of_a_in_HSE06_MHz": 2.31, "axial_b_MHz": {"HSE06": -3.34, "DD-PBE0": -3.37, "r²SCAN": -3.6, "PBEsol": -3.77}, "principal_values_in_HSE06_MHz": [-18.2, -8.23, -8.21], "axis_of_b_in_HSE06": "0.77 0.47 -0.44", "quadrupole_coupling_eQVzz/h_MHz": {"HSE06": -1.01, "DD-PBE0": -1.0, "r²SCAN": -0.96, "PBEsol": -0.9}, "η_in_HSE06": 0.29}, {"nucleus": "¹⁷⁷Hf", "count": 1, "place_Å": "2.29 -2.20 -0.76", "from_the_nearest_atom_with_the_most_spin_Å": 2.56, "neighbours": "7 O at 2.02 to 2.24 Å and 1 N at 2.56 Å", "spin_on_each_atom": {"HSE06": 0.001, "DD-PBE0": 0.002, "r²SCAN": 0.002, "PBEsol": 0.005}, "isotropic_a_MHz": {"HSE06": 13.7, "DD-PBE0": 14.2, "r²SCAN": 14.1, "PBEsol": 18.0}, "axial_b_MHz": {"HSE06": 0.92, "DD-PBE0": 0.93, "r²SCAN": 0.9, "PBEsol": 1.06}, "principal_values_in_HSE06_MHz": [15.5, 13.1, 12.4], "axis_of_b_in_HSE06": "0.91 -0.13 0.39"}], "agreement_between_methods": {"about": "Each is against HSE06. The overlap is 1 − Σ|s − s′|/Σ(|s| + |s′|) over all atoms, and is 1 where their spins are the same. The counts and the mean are over the shells above that have a principal value of 5 MHz or more in HSE06, and the mean is of the changes' sizes, in the principal value whose axis lies nearest to that of HSE06's largest. DD-PBE0 has nearly HSE06's share of exact exchange in this host, so their agreement is little test.", "DD-PBE0": {"overlap_of_the_atoms'_spins": 0.99, "shells_with_the_same_sign_of_a": "7 of 7", "same_strongest_shell": true, "mean_change_in_the_largest_principal_value_percent": 2}, "r²SCAN": {"overlap_of_the_atoms'_spins": 0.98, "shells_with_the_same_sign_of_a": "7 of 7", "same_strongest_shell": true, "mean_change_in_the_largest_principal_value_percent": 9}, "PBEsol": {"overlap_of_the_atoms'_spins": 0.93, "shells_with_the_same_sign_of_a": "7 of 7", "same_strongest_shell": true, "mean_change_in_the_largest_principal_value_percent": 19}}, "host_crystal": {"space_group": "P2_1/c", "primitive_cell_Å": ["5.1136 0.0000 -0.0068", "0.0000 5.1816 0.0000", "-0.8647 0.0000 5.2237"], "supercell_matrix": [[-1, 2, -1], [1, 2, 1], [2, -1, -1]], "nearest_image_Å": 12.4}, "run_times": ["a rough start in PBEsol or PBEsol+U, an HSE06 relaxation, and the couplings in HSE06 and then in the three other methods, in VASP (144 atoms): 11,480 s on 16 vCPUs (Intel Xeon)."]}